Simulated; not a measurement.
{"formula": "C28H24N2O2S", "space_group": "C2", "property": "band gap", "method": {"name": "HSE06, without phonons or spin–orbit coupling, but for the values that name the coupling", "program": "dft", "known_error": "In our tests on crystals of molecules or rare-gas atoms, HSE06's gap was 2 to 4.6 eV narrower than our G₀W₀'s and 3.8 narrower than one measured band gap, though 0.3 above one edge of absorption."}, "notes": ["HSE06's band edges were sought on its k-mesh, at points where the ground state's bands lie at or near their edges, and where its own levels pointed to a narrower gap. So a place that symmetry doesn't fix is usually taken from those bands, and is only rough.", "Coordinates of k are in the reciprocal axes of the conventional cell."], "values": {"band_gap_eV": 4.6, "gap_type": "direct", "valence_top_at": "near k = (0.82, 0.45, 0.03)", "conduction_bottom_at": "near k = (0.82, 0.45, 0.03)", "least_direct_gap_eV": 4.6, "band_gap_with_spin_orbit_eV": 4.6}, "structure": {"cell": {"a": 17.782, "b": 5.278, "c": 13.666, "beta": 122.9}, "sites": [["C", "4c", 0.0387, 0, 0.1729], ["C", "4c", 0.036, 0.1417, 0.9327], ["C", "4c", 0.068, 0.7253, 0.3351], ["C", "4c", 0.0719, 0.7489, 0.4394], ["C", "4c", 0.0776, 0.927, 0.7858], ["C", "4c", 0.1011, 0.1335, 0.7444], ["C", "4c", 0.1135, 0.5296, 0.3205], ["C", "4c", 0.1206, 0.575, 0.5285], ["C", "4c", 0.1413, 0.7464, 0.8561], ["C", "4c", 0.1623, 0.357, 0.4103], ["C", "4c", 0.1659, 0.3782, 0.5142], ["C", "4c", 0.1893, 0.1577, 0.775], ["C", "4c", 0.2288, 0.7694, 0.8846], ["C", "4c", 0.2529, 0.9754, 0.844], ["H", "4c", 0.037, 0.9031, 0.4504], ["H", "4c", 0.0508, 0.2743, 0.6903], ["H", "4c", 0.076, 0.2508, 0.9095], ["H", "4c", 0.0812, 0.004, 0.9986], ["H", "4c", 0.1102, 0.5113, 0.2394], ["H", "4c", 0.1221, 0.589, 0.8888], ["H", "4c", 0.1233, 0.5971, 0.6093], ["H", "4c", 0.1966, 0.203, 0.3978], ["H", "4c", 0.1789, 0.4941, 0.1341], ["H", "4c", 0.2043, 0.2418, 0.5831], ["H", "4c", 0.2096, 0.3198, 0.7461], ["H", "4c", 0.2228, 0.1252, 0.0618], ["O", "4c", 0.1138, 0.9753, 0.1921], ["N", "4c", 0.0123, 0.8958, 0.2418], ["S", "2a", 0, 0.3595, 0]], "relaxed_in": "r²SCAN+rVV10", "starting_structure": "a measured one from the Crystallography Open Database"}, "ground_state": {"method": "r²SCAN+rVV10", "program": "dft", "energy_above_hull_meV_per_atom": 192, "band_gap_eV": 3.75, "magnetic_order": "none"}, "notes_on_the_results": {"notes": ["The valence bands are as high at the zone-boundary point k = (0.5, 0.5, 0), to within 0.01 eV.", "The conduction bands are as low at the zone-boundary point k = (1, 0, −0.5), to within 0.01 eV.", "Spin–orbit coupling doesn't change the gap in r²SCAN on this structure, and so is taken not to change HSE06's.", "The remaining notes are on the crystal's structure and ground state.", "Its volume ends 8% smaller than in the measured structure from which it began. The calculation leaves out thermal and zero-point expansion."]}, "run_times": {"this_property": ["HSE06 single point with band energies (57 atoms, 16 k-points, bands at 6 k-points): 94 s on 16 vCPUs (Intel Xeon).", "r²SCAN single point, 2 runs (57 atoms): 7 s (24 k-points) and 30 s (108 k-points) on 16 vCPUs (AMD EPYC).", "r²SCAN single point with band energies, 3 runs (57 atoms, 24 k-points): from 13 s (bands at 15 k-points) to 69 s (bands at 62 k-points) on 16 vCPUs, summing to 2.1 min.", "r²SCAN+SOC single point with band energies (57 atoms, 24 k-points, with a search for the band edges over many further k-points): 2.8 min on 16 vCPUs (Intel Xeon).", "Together these used 1.9 vCPU-hours.", "Of these, the runs added for a study of the band edges with spin–orbit coupling (methods run: r²SCAN, r²SCAN+SOC) used 89 vCPU-minutes.", "A calculation may also rest on runs that weren't added for it."]}}